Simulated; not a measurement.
{"series": "A free film of polar orthorhombic (Pca2₁) ZrO2 with (111) faces, 5 layers of cations thick, at its crystal's own lattice, with n × (F⁻ added on the polarisation's positive face and O replaced by F on its negative one) in the cell", "what_changes": "the number n", "about": "These values are gathered from the members' own records, and the series may have further members that aren't given here. A pair of members is compared in the methods that have both. The methods disagree on it if two put it in opposite orders, each by more than any stated margin, and it's otherwise too close to tell if one is within that margin. Signs are counted likewise. A percentage is null where the mean size is within the margin. Agreement between methods doesn't show that they're right.", "quantities": [{"quantity": "the film's energy over the compound's usual crystal, against free HF and H2O at 0 K, in meV per cation", "methods_and_checks": ["Single points, in VASP unless another code is named, on r²SCAN+rVV10 structures that the learned potential PET-MAD searched, at 0 K with static nuclei. One-shot HSE06 is HSE06's energy and levels on r²SCAN+rVV10's orbitals, without self-consistency. It hasn't been checked against measurements. A search with twice the effort, from another seed, found a lower form, by over 0.02 J/m², in 3 of 34 films with an ending or moved ions that keep their phase. The largest gain was 0.09 J/m², or 8% of their mean surface energy. The records give the forms so found, but a film with no such start may have missed as much."], "members": [{"member": "n = 1", "r²SCAN+rVV10": 319.5, "r²SCAN": 272.6, "PBEsol": 272.7, "LDA": 313.0, "one-shot HSE06": 269.9}, {"member": "n = 2", "note": "It has left its phase, as it was cut.", "r²SCAN+rVV10": 177.1, "r²SCAN": 142.3, "PBEsol": 150.2, "LDA": 165.7, "one-shot HSE06": 160.6}], "agreement": {"margin": 3.0, "all methods": {"on_each_member's_sign": {"agree": 2, "disagree": 0}, "on_each_pair's_order": {"agree": 1, "disagree": 0}}, "r²SCAN against r²SCAN+rVV10": {"on_each_member's_sign": {"agree": 2, "disagree": 0}, "on_each_pair's_order": {"agree": 1, "disagree": 0}, "mean_difference": -40.8, "mean_absolute_difference_as_percent_of_the_mean_size": 16.5, "mean_absolute_difference_in_changes_between_members_as_percent_of_their_mean_size": 8.5}, "PBEsol against r²SCAN+rVV10": {"on_each_member's_sign": {"agree": 2, "disagree": 0}, "on_each_pair's_order": {"agree": 1, "disagree": 0}, "mean_difference": -36.9, "mean_absolute_difference_as_percent_of_the_mean_size": 14.8, "mean_absolute_difference_in_changes_between_members_as_percent_of_their_mean_size": 14.0}, "LDA against r²SCAN+rVV10": {"on_each_member's_sign": {"agree": 2, "disagree": 0}, "on_each_pair's_order": {"agree": 1, "disagree": 0}, "mean_difference": -8.95, "mean_absolute_difference_as_percent_of_the_mean_size": 3.6, "mean_absolute_difference_in_changes_between_members_as_percent_of_their_mean_size": 3.4}, "one-shot HSE06 against r²SCAN+rVV10": {"on_each_member's_sign": {"agree": 2, "disagree": 0}, "on_each_pair's_order": {"agree": 1, "disagree": 0}, "mean_difference": -33.1, "mean_absolute_difference_as_percent_of_the_mean_size": 13.3, "mean_absolute_difference_in_changes_between_members_as_percent_of_their_mean_size": 23.2}}}, {"quantity": "the film's gap, in eV", "methods_and_checks": ["Single points, in VASP unless another code is named, on r²SCAN+rVV10 structures that the learned potential PET-MAD searched, at 0 K with static nuclei. One-shot HSE06 is HSE06's energy and levels on r²SCAN+rVV10's orbitals, without self-consistency. The crystals' ionisation energies in HSE06, one-shot or self-consistent, against 9 from photoemission on oxides and GaN: 7% off on average (our mark is 10%), and 3 are too large in size; the changes between them are 71% off (mark 50%), and 24 of 27 go the right way. This missed our marks. A search with twice the effort, from another seed, found a lower form, by over 0.02 J/m², in 3 of 34 films with an ending or moved ions that keep their phase. The largest gain was 0.09 J/m², or 8% of their mean surface energy. The records give the forms so found, but a film with no such start may have missed as much. One-shot gaps are wider than self-consistent ones by 10% in TiO2, 32% in CeO2, and within 5% of them in our other compounds that had both."], "members": [{"member": "n = 1", "r²SCAN+rVV10": 4.26, "one-shot HSE06": 5.48}, {"member": "n = 2", "note": "It has left its phase, as it was cut.", "r²SCAN+rVV10": 4.25, "one-shot HSE06": 5.42}], "agreement": {"margin": 0.05, "one-shot HSE06 against r²SCAN+rVV10": {"on_each_member's_sign": {"agree": 2, "disagree": 0}, "on_each_pair's_order": {"agree": 0, "disagree": 0, "too_close_to_tell": 1}, "mean_difference": 1.2, "mean_absolute_difference_as_percent_of_the_mean_size": 28.1, "mean_absolute_difference_in_changes_between_members_as_percent_of_their_mean_size": null}}}, {"quantity": "the energy of the change from the bare film, against free HF and H2O at 0 K, in eV for each pair of charges", "methods_and_checks": ["Single points, in VASP unless another code is named, on r²SCAN+rVV10 structures that the learned potential PET-MAD searched, at 0 K with static nuclei. One-shot HSE06 is HSE06's energy and levels on r²SCAN+rVV10's orbitals, without self-consistency. It hasn't been checked against measurements. A search with twice the effort, from another seed, found a lower form, by over 0.02 J/m², in 3 of 34 films with an ending or moved ions that keep their phase. The largest gain was 0.09 J/m², or 8% of their mean surface energy. The records give the forms so found, but a film with no such start may have missed as much."], "members": [{"member": "n = 1", "r²SCAN+rVV10": -3.382, "r²SCAN": -3.25, "PBEsol": -2.966, "LDA": -3.304, "one-shot HSE06": -2.962}, {"member": "n = 2", "note": "It has left its phase, as it was cut.", "r²SCAN+rVV10": -3.115, "r²SCAN": -2.928, "PBEsol": -2.708, "LDA": -3.125, "one-shot HSE06": -2.574}], "agreement": {"margin": 0.03, "all methods": {"on_each_member's_sign": {"agree": 2, "disagree": 0}, "on_each_pair's_order": {"agree": 1, "disagree": 0}}, "r²SCAN against r²SCAN+rVV10": {"on_each_member's_sign": {"agree": 2, "disagree": 0}, "on_each_pair's_order": {"agree": 1, "disagree": 0}, "mean_difference": 0.16, "mean_absolute_difference_as_percent_of_the_mean_size": 4.9, "mean_absolute_difference_in_changes_between_members_as_percent_of_their_mean_size": 20.6}, "PBEsol against r²SCAN+rVV10": {"on_each_member's_sign": {"agree": 2, "disagree": 0}, "on_each_pair's_order": {"agree": 1, "disagree": 0}, "mean_difference": 0.411, "mean_absolute_difference_as_percent_of_the_mean_size": 12.7, "mean_absolute_difference_in_changes_between_members_as_percent_of_their_mean_size": 3.4}, "LDA against r²SCAN+rVV10": {"on_each_member's_sign": {"agree": 2, "disagree": 0}, "on_each_pair's_order": {"agree": 1, "disagree": 0}, "mean_difference": 0.034, "mean_absolute_difference_as_percent_of_the_mean_size": 1.4, "mean_absolute_difference_in_changes_between_members_as_percent_of_their_mean_size": 33.0}, "one-shot HSE06 against r²SCAN+rVV10": {"on_each_member's_sign": {"agree": 2, "disagree": 0}, "on_each_pair's_order": {"agree": 1, "disagree": 0}, "mean_difference": 0.481, "mean_absolute_difference_as_percent_of_the_mean_size": 14.8, "mean_absolute_difference_in_changes_between_members_as_percent_of_their_mean_size": 45.3}}}, {"quantity": "the vacuum's level beside the polarisation's negative face, over that beside its positive one, in eV", "methods_and_checks": ["Single points, in VASP unless another code is named, on r²SCAN+rVV10 structures that the learned potential PET-MAD searched, at 0 K with static nuclei. One-shot HSE06 is HSE06's energy and levels on r²SCAN+rVV10's orbitals, without self-consistency. It hasn't been checked against measurements. A search with twice the effort, from another seed, found a lower form, by over 0.02 J/m², in 3 of 34 films with an ending or moved ions that keep their phase. The largest gain was 0.09 J/m², or 8% of their mean surface energy. The records give the forms so found, but a film with no such start may have missed as much."], "members": [{"member": "n = 1", "LDA": -0.3}, {"member": "n = 2", "note": "It has left its phase, as it was cut.", "r²SCAN+rVV10": -0.01, "r²SCAN": -0.01, "PBEsol": -0.01, "LDA": -0.01}]}]}